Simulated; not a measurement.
{"formula": "Rb2UOCl5", "space_group": "I4mm", "property": "relaxed structure and formation energy", "method": {"name": "r²SCAN+U (U = 1 eV on uranium)", "program": "dft", "known_error": "On oxides and halides of Ce and uranium in our tests, it missed measured formation enthalpies by 0.04 eV per atom on average."}, "notes": ["A learned potential took the relaxation's first steps, and DFT finished it. No distortion of lower symmetry was looked for, except any that an order of spins or orbitals brings, so the crystal may be unstable against one.", "The values with spin–orbit coupling rest on a further run, with no atom moved and the spins started along c. All the others leave it out.", "The hull is built from a list of measured and predicted phases of these elements, in the same method. Most of those were relaxed by a learned potential and then loosely by DFT, which in a few left the potential's cell as it was.", "The energies of the metals with a U, and of O₂, F₂ and Cl₂, each have a shift that is fitted to measured formation enthalpies.", "A label such as Cl1 counts that element's sites, in the structure's order.", "The formation energy is relative to bcc Rb, uranium's fitted energy, O₂'s fitted energy and Cl₂'s fitted energy.", "Our list of phases has no other structure of this formula, so none was compared.", "The moments on uranium are the spins alone, without the orbital moment, which opposes the spin and is usually as large or larger. The real moments on uranium, and their order, may be quite different, or they may vanish.", "Uranium has no stable isotope, so this crystal is radioactive.", "The formation energy isn't corrected for spin–orbit coupling.", "In our tests on UO₂, CeO₂ and CeF₃, the gap in r²SCAN+U was about 1 to 3 eV too narrow (against the measured gaps in Chen and Kaltsoyannis, J. Phys. Chem. C 126, 11426, 2022; Lukens et al., Chemical Science, 2023; and Itoh et al., Journal of Luminescence, 2009).", "With spin–orbit coupling a gap in r²SCAN+U is usually too narrow, so it needn't be nearer the real one than the gap without.", "r²SCAN+U can choose the wrong magnetic order, or give one to a crystal that really has none."], "caution": "Some of these results are doubtful; see the notes after them.", "structure": {"cell": {"a": 7.468, "c": 9.77}, "sites": [["Rb", "4b", 0, 0.5, 0], ["U", "2a", 0, 0, 0.2391], ["O", "2a", 0, 0, 0.0538], ["Cl", "2a", 0, 0, 0.5018], ["Cl", "8c", 0.2503, 0.2503, 0.2515]], "relaxed_in": "r²SCAN+U (U = 1 eV on uranium)", "before_relaxation": {"source": "a calculated one from the Alexandria database", "space_group": "I4mm", "cell": {"a": 7.585, "c": 10.067}, "sites": [["Rb", "4b", 0, 0.5, 0], ["U", "2a", 0, 0, 0.2415], ["O", "2a", 0, 0, 0.0588], ["Cl", "2a", 0, 0, 0.4979], ["Cl", "8c", 0.2463, 0.2463, 0.2517]]}}, "values": {"formation_energy_eV_per_atom": -2.312, "energy_above_hull_meV_per_atom": 34, "band_gap_eV": 2.24, "gap_is_direct": true, "least_direct_gap_eV": 2.24, "density_g_per_cm3": 3.67, "volume_Å3_per_atom": 30.27, "magnetic_order": "ferromagnetic", "kind_of_order_is_decided_in_this_method": false, "net_moment_μB_per_formula_unit": 1.0, "band_gap_with_spin_orbit_eV": 1.89, "dimensions_of_bonding": 3, "is_polar": true, "nearest_neighbours_Å": {"U–O": 1.81, "U–Cl": 2.57, "Rb–Cl": 3.59}, "neighbours": {"Rb": "10 Cl (4 at 3.59, 4 at 3.61 and 2 at 3.73 Å)", "U": "1 O at 1.81 Å and 5 Cl (1 at 2.57 and 4 at 2.65 Å) [UOCl₅ octahedron, uneven bonds]", "O": "1 U at 1.81 Å", "Cl1": "1 U at 2.57 Å and 4 Rb at 3.73 Å", "Cl2": "1 U at 2.65 Å and 4 Rb (2 at 3.59 and 2 at 3.61 Å)"}, "shortest_distances_of_other_pairs_Å": {"Rb–O": 3.77}, "lowest_mixture_of_other_formulas": [{"formula": "Rb2UCl6", "space_group": "P-3m1", "share_of_atoms": 0.5, "formation_energy_eV_per_atom": -2.231, "structure_is_by_analogy": true}, {"formula": "Rb2UO2Cl4", "space_group": "C2/m", "share_of_atoms": 0.5, "formation_energy_eV_per_atom": -2.46, "structure_is_by_analogy": true}], "energy_above_that_mixture_meV_per_atom": 34}, "notes_on_the_results": {"notes": ["Another state ties with parallel spins, which are shown by convention.", "The magnetic order is undecided, since the lowest states are too close to rank with confidence. The spins lie 7.2 Å or more apart and hardly couple, so they would be paramagnetic at all but the lowest temperatures.", "The gap depends on the order: in r²SCAN+U and on the same k-points, another state, with opposed spins and no net moment, has a gap that is 0.06 eV wider.", "Occupations of the f shells' natural orbitals, out of 1 for each spin, with U = 1 eV on uranium: U, majority 1.00, 0.40, 0.18 × 2, 0.08 × 2, 0.04 and minority 0.31, 0.15 × 2, 0.07 × 2, 0.04, 0.00. These 5f orbitals are found without spin–orbit coupling, which would mix them, so the real states are combinations of them.", "The electrons with a U may settle in several states, and this is the lowest that a search found in this cell.", "The band gap is direct, at the zone-boundary point k = (0.5, 0, 0.5). Both edges of the gap belong to the majority spin. The valence bands are as high at the zone-boundary point k = (0.5, 0.5, 0.5), to within 0.01 eV. Here k is in the reciprocal axes of the conventional cell."]}, "run_times": {"relaxation_and_ground_state": ["The learned potential PET-OMat, first guess at the structure, which DFT may not use (9 atoms): 7 s on 4 vCPUs (AMD EPYC).", "r²SCAN+U single point, 11 runs: from 10 s (9 atoms, 3×3×3 k-mesh, spin-polarised, light settings) to 51 s (18 atoms, 16 k-points, spin-polarised, light settings) on 4 vCPUs, summing to 4.8 min.", "r²SCAN+U single point (18 atoms, 72 k-points, spin-polarised): 17 s on 16 vCPUs (AMD EPYC).", "r²SCAN+U search for the lowest filling of the orbitals, 2 runs (9 atoms, 2×2×2 k-mesh, spin-polarised, light settings): 12 to 15 s each on 4 vCPUs (Intel Xeon).", "r²SCAN+U relaxation (9 atoms, 45 k-points, spin-polarised, 8 steps): 4.5 min on 4 vCPUs (Intel Xeon).", "r²SCAN+U single point with band energies, 2 runs (9 atoms, 144 k-points, spin-polarised): 13 s (bands at 32 k-points) and 25 s (bands at 39 k-points) on 16 vCPUs.", "r²SCAN+U single point with band energies (9 atoms, 3×3×3 k-mesh, bands at 12 k-points, spin-polarised): 56 s on 4 vCPUs (Intel Xeon).", "r²SCAN+U+SOC single point with band energies, 2 runs (9 atoms, 3×3×3 k-mesh): 17 s (bands at 12 k-points) and 2.1 min (with a search for the band edges over many further k-points) on 16 vCPUs.", "Together these used 95 vCPU-minutes."]}}